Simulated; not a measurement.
{"series": "On InF₃(01-12), SiL₄ hands one L to one In atom, and leaves with one of the surface's halogen atoms", "what_changes": "the ligand L", "about": "These values are gathered from the members' own records, and the series may have further members that aren't given here. A pair of members is compared in the methods that have both. The methods disagree on it if two put it in opposite orders, each by more than any stated margin, and it's otherwise too close to tell if one is within that margin. Signs are counted likewise. A percentage is null where the mean size is within the margin. Agreement between methods doesn't show that they're right.", "quantities": [{"quantity": "the barrier from the lowest earlier minimum on the surface to the saddle, in eV", "methods_and_checks": ["A model of a step in thermal atomic layer etching. Materials and reagents are varied systematically, so this pair needn't be a known or workable etch. A star marks what is bound to the surface. Each gas is the one written molecule, though some would condense or form dimers, as those of Al and Ga do strongly. Plane-wave PAW DFT on slabs in the DFT code, with no zero-point terms. A learned potential proposed the structures, r²SCAN+rVV10 converged them, and any other method is a single point on those. This sort missed our check against the temperatures at which chlorosilanes begin to exchange Cl for F on fluoride powders, which tests only an order. Over 14 cases, the path's highest point over the free reagent in r²SCAN+rVV10 put 16 of 22 like pairs (73%) in the measured order, where the mark was 75% and chance gives 50%. No other reagent or sort of surface was tested. Si(CH₃)₄, which doesn't react, lay above SiCl₄ on 5 of the 5 fluorides that have both values, where the mark was 5 of 6. No single step's measured barrier was found. RPBE has no dispersion term, so can put a state that dispersion binds, as it does a large adsorbed molecule, far too high. The methods' agreement is therefore also counted without it. A search with twice the effort and another seed led DFT to a highest saddle or a product over 0.1 eV lower in 8 of 28 repeated cases (by up to 1.19 eV), and to another sort of outcome in 3. On bare oxides alone, it found a lower one in 4 of 7. "], "members": [{"member": "Br", "note": "F* + SiBr₄ → Br* + SiFBr₃. Si goes to a bridging F of the same In atom.", "r²SCAN+rVV10": 0.28, "HSE06-D3(BJ)": 0.33, "rev-vdW-DF2": 0.28, "RPBE": 0.58, "ωB97M-V": 0.28}, {"member": "CH₃", "note": "F* + Si(CH₃)₄ → CH₃* + SiF(CH₃)₃. Si goes to a bridging F of the same In atom. Its own record lists a doubt.", "r²SCAN+rVV10": 0.87, "HSE06-D3(BJ)": 0.89, "rev-vdW-DF2": 0.75, "RPBE": 1.03, "ωB97M-V": 0.89}, {"member": "Cl", "note": "F* + SiCl₄ → Cl* + SiFCl₃. Si goes to a bridging F of the same In atom.", "r²SCAN+rVV10": 0.34, "HSE06-D3(BJ)": 0.37, "rev-vdW-DF2": 0.34, "RPBE": 0.54, "ωB97M-V": 0.33}], "agreement": {"margin": 0.03, "all methods but RPBE": {"on_each_member's_sign": {"agree": 3, "disagree": 0}, "on_each_pair's_order": {"agree": 3, "disagree": 0}}, "all methods": {"on_each_member's_sign": {"agree": 3, "disagree": 0}, "on_each_pair's_order": {"agree": 2, "disagree": 1}}, "HSE06-D3(BJ) against r²SCAN+rVV10": {"on_each_member's_sign": {"agree": 3, "disagree": 0}, "on_each_pair's_order": {"agree": 3, "disagree": 0}, "mean_difference": 0.0333, "mean_absolute_difference_as_percent_of_the_mean_size": 6.7, "mean_absolute_difference_in_changes_between_members_as_percent_of_their_mean_size": 5.1}, "rev-vdW-DF2 against r²SCAN+rVV10": {"on_each_member's_sign": {"agree": 3, "disagree": 0}, "on_each_pair's_order": {"agree": 3, "disagree": 0}, "mean_difference": -0.04, "mean_absolute_difference_as_percent_of_the_mean_size": 8.1, "mean_absolute_difference_in_changes_between_members_as_percent_of_their_mean_size": 20.3}, "ωB97M-V against r²SCAN+rVV10": {"on_each_member's_sign": {"agree": 3, "disagree": 0}, "on_each_pair's_order": {"agree": 3, "disagree": 0}, "mean_difference": 0.00333, "mean_absolute_difference_as_percent_of_the_mean_size": 2.0, "mean_absolute_difference_in_changes_between_members_as_percent_of_their_mean_size": 5.1}, "RPBE against r²SCAN+rVV10": {"on_each_member's_sign": {"agree": 3, "disagree": 0}, "on_each_pair's_order": {"agree": 2, "disagree": 1}, "mean_difference": 0.22, "mean_absolute_difference_as_percent_of_the_mean_size": 44.3, "mean_absolute_difference_in_changes_between_members_as_percent_of_their_mean_size": 23.7}}}, {"quantity": "the largest rise on the whole way from the reactants to the products, any desorption included, in eV", "methods_and_checks": ["A model of a step in thermal atomic layer etching. Materials and reagents are varied systematically, so this pair needn't be a known or workable etch. A star marks what is bound to the surface. Each gas is the one written molecule, though some would condense or form dimers, as those of Al and Ga do strongly. Plane-wave PAW DFT on slabs in the DFT code, with no zero-point terms. A learned potential proposed the structures, r²SCAN+rVV10 converged them, and any other method is a single point on those. This sort missed our check against the temperatures at which chlorosilanes begin to exchange Cl for F on fluoride powders, which tests only an order. Over 14 cases, the path's highest point over the free reagent in r²SCAN+rVV10 put 16 of 22 like pairs (73%) in the measured order, where the mark was 75% and chance gives 50%. No other reagent or sort of surface was tested. Si(CH₃)₄, which doesn't react, lay above SiCl₄ on 5 of the 5 fluorides that have both values, where the mark was 5 of 6. No single step's measured barrier was found. RPBE has no dispersion term, so can put a state that dispersion binds, as it does a large adsorbed molecule, far too high. The methods' agreement is therefore also counted without it. A search with twice the effort and another seed led DFT to a highest saddle or a product over 0.1 eV lower in 8 of 28 repeated cases (by up to 1.19 eV), and to another sort of outcome in 3. On bare oxides alone, it found a lower one in 4 of 7. "], "members": [{"member": "Br", "note": "F* + SiBr₄ → Br* + SiFBr₃. Si goes to a bridging F of the same In atom. In r²SCAN+rVV10 it is the leaving molecule's desorption (with any later settling of the surface), after the exchange, from the most strongly bound state that a separate search found, into which no path was calculated. Along the path alone it's 0.28 eV.", "r²SCAN+rVV10": 0.57, "HSE06-D3(BJ)": 0.56, "rev-vdW-DF2": 0.38, "RPBE": 0.94, "ωB97M-V": 0.55}, {"member": "CH₃", "note": "F* + Si(CH₃)₄ → CH₃* + SiF(CH₃)₃. Si goes to a bridging F of the same In atom. Its own record lists a doubt.", "r²SCAN+rVV10": 1.05, "HSE06-D3(BJ)": 0.98, "rev-vdW-DF2": 0.85, "RPBE": 1.32, "ωB97M-V": 1.03}, {"member": "Cl", "note": "F* + SiCl₄ → Cl* + SiFCl₃. Si goes to a bridging F of the same In atom. In r²SCAN+rVV10 it is the leaving molecule's desorption (with any later settling of the surface), after the exchange, from the most strongly bound state that a separate search found, into which no path was calculated. Along the path alone it's 0.34 eV.", "r²SCAN+rVV10": 0.44, "HSE06-D3(BJ)": 0.44, "rev-vdW-DF2": 0.34, "RPBE": 0.91, "ωB97M-V": 0.43}], "agreement": {"margin": 0.03, "all methods but RPBE": {"on_each_member's_sign": {"agree": 3, "disagree": 0}, "on_each_pair's_order": {"agree": 3, "disagree": 0}}, "all methods": {"on_each_member's_sign": {"agree": 3, "disagree": 0}, "on_each_pair's_order": {"agree": 2, "disagree": 0, "too_close_to_tell": 1}}, "HSE06-D3(BJ) against r²SCAN+rVV10": {"on_each_member's_sign": {"agree": 3, "disagree": 0}, "on_each_pair's_order": {"agree": 3, "disagree": 0}, "mean_difference": -0.0267, "mean_absolute_difference_as_percent_of_the_mean_size": 3.9, "mean_absolute_difference_in_changes_between_members_as_percent_of_their_mean_size": 11.5}, "rev-vdW-DF2 against r²SCAN+rVV10": {"on_each_member's_sign": {"agree": 3, "disagree": 0}, "on_each_pair's_order": {"agree": 3, "disagree": 0}, "mean_difference": -0.163, "mean_absolute_difference_as_percent_of_the_mean_size": 23.8, "mean_absolute_difference_in_changes_between_members_as_percent_of_their_mean_size": 16.4}, "ωB97M-V against r²SCAN+rVV10": {"on_each_member's_sign": {"agree": 3, "disagree": 0}, "on_each_pair's_order": {"agree": 3, "disagree": 0}, "mean_difference": -0.0167, "mean_absolute_difference_as_percent_of_the_mean_size": 2.4, "mean_absolute_difference_in_changes_between_members_as_percent_of_their_mean_size": 1.6}, "RPBE against r²SCAN+rVV10": {"on_each_member's_sign": {"agree": 3, "disagree": 0}, "on_each_pair's_order": {"agree": 2, "disagree": 0, "too_close_to_tell": 1}, "mean_difference": 0.37, "mean_absolute_difference_as_percent_of_the_mean_size": 53.9, "mean_absolute_difference_in_changes_between_members_as_percent_of_their_mean_size": 32.8}}}, {"quantity": "the saddle's energy from the gas, in eV", "methods_and_checks": ["A model of a step in thermal atomic layer etching. Materials and reagents are varied systematically, so this pair needn't be a known or workable etch. A star marks what is bound to the surface. Each gas is the one written molecule, though some would condense or form dimers, as those of Al and Ga do strongly. Plane-wave PAW DFT on slabs in the DFT code, with no zero-point terms. A learned potential proposed the structures, r²SCAN+rVV10 converged them, and any other method is a single point on those. This sort missed our check against the temperatures at which chlorosilanes begin to exchange Cl for F on fluoride powders, which tests only an order. Over 14 cases, the path's highest point over the free reagent in r²SCAN+rVV10 put 16 of 22 like pairs (73%) in the measured order, where the mark was 75% and chance gives 50%. No other reagent or sort of surface was tested. Si(CH₃)₄, which doesn't react, lay above SiCl₄ on 5 of the 5 fluorides that have both values, where the mark was 5 of 6. No single step's measured barrier was found. RPBE has no dispersion term, so can put a state that dispersion binds, as it does a large adsorbed molecule, far too high. The methods' agreement is therefore also counted without it. A search with twice the effort and another seed led DFT to a highest saddle or a product over 0.1 eV lower in 8 of 28 repeated cases (by up to 1.19 eV), and to another sort of outcome in 3. On bare oxides alone, it found a lower one in 4 of 7. "], "members": [{"member": "Br", "note": "F* + SiBr₄ → Br* + SiFBr₃. Si goes to a bridging F of the same In atom.", "r²SCAN+rVV10": -0.23, "HSE06-D3(BJ)": -0.23, "rev-vdW-DF2": -0.09, "RPBE": 0.94, "ωB97M-V": -0.21}, {"member": "CH₃", "note": "F* + Si(CH₃)₄ → CH₃* + SiF(CH₃)₃. Si goes to a bridging F of the same In atom. Its own record lists a doubt.", "r²SCAN+rVV10": 0.43, "HSE06-D3(BJ)": 0.45, "rev-vdW-DF2": 0.42, "RPBE": 1.32, "ωB97M-V": 0.48}, {"member": "Cl", "note": "F* + SiCl₄ → Cl* + SiFCl₃. Si goes to a bridging F of the same In atom.", "r²SCAN+rVV10": -0.13, "HSE06-D3(BJ)": -0.1, "rev-vdW-DF2": 0.0, "RPBE": 0.91, "ωB97M-V": -0.12}], "agreement": {"margin": 0.03, "all methods but RPBE": {"on_each_member's_sign": {"agree": 2, "disagree": 0, "too_close_to_tell": 1}, "on_each_pair's_order": {"agree": 3, "disagree": 0}}, "all methods": {"on_each_member's_sign": {"agree": 1, "disagree": 2}, "on_each_pair's_order": {"agree": 2, "disagree": 0, "too_close_to_tell": 1}}, "HSE06-D3(BJ) against r²SCAN+rVV10": {"on_each_member's_sign": {"agree": 3, "disagree": 0}, "on_each_pair's_order": {"agree": 3, "disagree": 0}, "mean_difference": 0.0167, "mean_absolute_difference_as_percent_of_the_mean_size": 6.3, "mean_absolute_difference_in_changes_between_members_as_percent_of_their_mean_size": 4.5}, "rev-vdW-DF2 against r²SCAN+rVV10": {"on_each_member's_sign": {"agree": 2, "disagree": 0, "too_close_to_tell": 1}, "on_each_pair's_order": {"agree": 3, "disagree": 0}, "mean_difference": 0.0867, "mean_absolute_difference_as_percent_of_the_mean_size": 35.4, "mean_absolute_difference_in_changes_between_members_as_percent_of_their_mean_size": 22.7}, "ωB97M-V against r²SCAN+rVV10": {"on_each_member's_sign": {"agree": 3, "disagree": 0}, "on_each_pair's_order": {"agree": 3, "disagree": 0}, "mean_difference": 0.0267, "mean_absolute_difference_as_percent_of_the_mean_size": 10.1, "mean_absolute_difference_in_changes_between_members_as_percent_of_their_mean_size": 6.1}, "RPBE against r²SCAN+rVV10": {"on_each_member's_sign": {"agree": 1, "disagree": 2}, "on_each_pair's_order": {"agree": 2, "disagree": 0, "too_close_to_tell": 1}, "mean_difference": 1.03, "mean_absolute_difference_as_percent_of_the_mean_size": 392.4, "mean_absolute_difference_in_changes_between_members_as_percent_of_their_mean_size": 42.4}}}, {"quantity": "the adsorption energy, in eV", "methods_and_checks": ["A model of a step in thermal atomic layer etching. Materials and reagents are varied systematically, so this pair needn't be a known or workable etch. A star marks what is bound to the surface. Each gas is the one written molecule, though some would condense or form dimers, as those of Al and Ga do strongly. Plane-wave PAW DFT on slabs in the DFT code, with no zero-point terms. A learned potential proposed the structures, r²SCAN+rVV10 converged them, and any other method is a single point on those. This sort missed our check against the temperatures at which chlorosilanes begin to exchange Cl for F on fluoride powders, which tests only an order. Over 14 cases, the path's highest point over the free reagent in r²SCAN+rVV10 put 16 of 22 like pairs (73%) in the measured order, where the mark was 75% and chance gives 50%. No other reagent or sort of surface was tested. Si(CH₃)₄, which doesn't react, lay above SiCl₄ on 5 of the 5 fluorides that have both values, where the mark was 5 of 6. No single step's measured barrier was found. RPBE has no dispersion term, so can put a state that dispersion binds, as it does a large adsorbed molecule, far too high. The methods' agreement is therefore also counted without it. A search with twice the effort and another seed led DFT to a highest saddle or a product over 0.1 eV lower in 8 of 28 repeated cases (by up to 1.19 eV), and to another sort of outcome in 3. On bare oxides alone, it found a lower one in 4 of 7. "], "members": [{"member": "Br", "note": "F* + SiBr₄ → Br* + SiFBr₃.", "r²SCAN+rVV10": -0.5, "HSE06-D3(BJ)": -0.55, "rev-vdW-DF2": -0.38, "RPBE": 0.36, "ωB97M-V": -0.49}, {"member": "CH₃", "note": "F* + Si(CH₃)₄ → CH₃* + SiF(CH₃)₃. Its own record lists a doubt.", "r²SCAN+rVV10": -0.44, "HSE06-D3(BJ)": -0.43, "rev-vdW-DF2": -0.33, "RPBE": 0.29, "ωB97M-V": -0.41}, {"member": "Cl", "note": "F* + SiCl₄ → Cl* + SiFCl₃.", "r²SCAN+rVV10": -0.47, "HSE06-D3(BJ)": -0.47, "rev-vdW-DF2": -0.34, "RPBE": 0.37, "ωB97M-V": -0.46}], "agreement": {"margin": 0.03, "all methods but RPBE": {"on_each_member's_sign": {"agree": 3, "disagree": 0}, "on_each_pair's_order": {"agree": 1, "disagree": 0, "too_close_to_tell": 2}}, "all methods": {"on_each_member's_sign": {"agree": 0, "disagree": 3}, "on_each_pair's_order": {"agree": 0, "disagree": 2, "too_close_to_tell": 1}}, "HSE06-D3(BJ) against r²SCAN+rVV10": {"on_each_member's_sign": {"agree": 3, "disagree": 0}, "on_each_pair's_order": {"agree": 1, "disagree": 0, "too_close_to_tell": 2}, "mean_difference": -0.0133, "mean_absolute_difference_as_percent_of_the_mean_size": 4.3, "mean_absolute_difference_in_changes_between_members_as_percent_of_their_mean_size": 100.0}, "rev-vdW-DF2 against r²SCAN+rVV10": {"on_each_member's_sign": {"agree": 3, "disagree": 0}, "on_each_pair's_order": {"agree": 1, "disagree": 0, "too_close_to_tell": 2}, "mean_difference": 0.12, "mean_absolute_difference_as_percent_of_the_mean_size": 25.5, "mean_absolute_difference_in_changes_between_members_as_percent_of_their_mean_size": 33.3}, "ωB97M-V against r²SCAN+rVV10": {"on_each_member's_sign": {"agree": 3, "disagree": 0}, "on_each_pair's_order": {"agree": 1, "disagree": 0, "too_close_to_tell": 2}, "mean_difference": 0.0167, "mean_absolute_difference_as_percent_of_the_mean_size": 3.5, "mean_absolute_difference_in_changes_between_members_as_percent_of_their_mean_size": 33.3}, "RPBE against r²SCAN+rVV10": {"on_each_member's_sign": {"agree": 0, "disagree": 3}, "on_each_pair's_order": {"agree": 0, "disagree": 1, "too_close_to_tell": 2}, "mean_difference": 0.81, "mean_absolute_difference_as_percent_of_the_mean_size": 172.3, "mean_absolute_difference_in_changes_between_members_as_percent_of_their_mean_size": 216.7}}}, {"quantity": "the reaction energy, in eV", "methods_and_checks": ["A model of a step in thermal atomic layer etching. Materials and reagents are varied systematically, so this pair needn't be a known or workable etch. A star marks what is bound to the surface. Each gas is the one written molecule, though some would condense or form dimers, as those of Al and Ga do strongly. Plane-wave PAW DFT on slabs in the DFT code, with no zero-point terms. A learned potential proposed the structures, r²SCAN+rVV10 converged them, and any other method is a single point on those. This sort missed our check against the temperatures at which chlorosilanes begin to exchange Cl for F on fluoride powders, which tests only an order. Over 14 cases, the path's highest point over the free reagent in r²SCAN+rVV10 put 16 of 22 like pairs (73%) in the measured order, where the mark was 75% and chance gives 50%. No other reagent or sort of surface was tested. Si(CH₃)₄, which doesn't react, lay above SiCl₄ on 5 of the 5 fluorides that have both values, where the mark was 5 of 6. No single step's measured barrier was found. RPBE has no dispersion term, so can put a state that dispersion binds, as it does a large adsorbed molecule, far too high. The methods' agreement is therefore also counted without it. A search with twice the effort and another seed led DFT to a highest saddle or a product over 0.1 eV lower in 8 of 28 repeated cases (by up to 1.19 eV), and to another sort of outcome in 3. On bare oxides alone, it found a lower one in 4 of 7. "], "members": [{"member": "Br", "note": "F* + SiBr₄ → Br* + SiFBr₃.", "r²SCAN+rVV10": -1.05, "HSE06-D3(BJ)": -1.07, "rev-vdW-DF2": -1.02, "RPBE": -0.83, "ωB97M-V": -1.04}, {"member": "CH₃", "note": "F* + Si(CH₃)₄ → CH₃* + SiF(CH₃)₃. Its own record lists a doubt.", "r²SCAN+rVV10": -0.01, "HSE06-D3(BJ)": -0.09, "rev-vdW-DF2": -0.24, "RPBE": -0.17, "ωB97M-V": -0.03}, {"member": "Cl", "note": "F* + SiCl₄ → Cl* + SiFCl₃.", "r²SCAN+rVV10": -0.86, "HSE06-D3(BJ)": -0.88, "rev-vdW-DF2": -0.83, "RPBE": -0.68, "ωB97M-V": -0.85}], "agreement": {"margin": 0.03, "all methods but RPBE": {"on_each_member's_sign": {"agree": 2, "disagree": 0, "too_close_to_tell": 1}, "on_each_pair's_order": {"agree": 3, "disagree": 0}}, "all methods": {"on_each_member's_sign": {"agree": 2, "disagree": 0, "too_close_to_tell": 1}, "on_each_pair's_order": {"agree": 3, "disagree": 0}}, "HSE06-D3(BJ) against r²SCAN+rVV10": {"on_each_member's_sign": {"agree": 2, "disagree": 0, "too_close_to_tell": 1}, "on_each_pair's_order": {"agree": 3, "disagree": 0}, "mean_difference": -0.04, "mean_absolute_difference_as_percent_of_the_mean_size": 6.3, "mean_absolute_difference_in_changes_between_members_as_percent_of_their_mean_size": 5.8}, "rev-vdW-DF2 against r²SCAN+rVV10": {"on_each_member's_sign": {"agree": 2, "disagree": 0, "too_close_to_tell": 1}, "on_each_pair's_order": {"agree": 3, "disagree": 0}, "mean_difference": -0.0567, "mean_absolute_difference_as_percent_of_the_mean_size": 15.1, "mean_absolute_difference_in_changes_between_members_as_percent_of_their_mean_size": 25.0}, "ωB97M-V against r²SCAN+rVV10": {"on_each_member's_sign": {"agree": 2, "disagree": 0, "too_close_to_tell": 1}, "on_each_pair's_order": {"agree": 3, "disagree": 0}, "mean_difference": 0.0, "mean_absolute_difference_as_percent_of_the_mean_size": 2.1, "mean_absolute_difference_in_changes_between_members_as_percent_of_their_mean_size": 2.9}, "RPBE against r²SCAN+rVV10": {"on_each_member's_sign": {"agree": 2, "disagree": 0, "too_close_to_tell": 1}, "on_each_pair's_order": {"agree": 3, "disagree": 0}, "mean_difference": 0.08, "mean_absolute_difference_as_percent_of_the_mean_size": 29.2, "mean_absolute_difference_in_changes_between_members_as_percent_of_their_mean_size": 36.5}}}]}